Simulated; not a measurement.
{"formula": "CeEuV2O8", "space_group": "I-4m2", "property": "plasma frequency and Fermi velocity", "method": {"name": "r²SCAN", "program": "The DFT code and BoltzTraP2 26.3.1", "known_error": "In our tests on 28 metals, its plasma frequencies missed the measured ones by 13% in the median and were mostly too high, most of all in the magnets Fe and FeSn, at 1.7 and 2.6 times the measured."}, "notes": ["BoltzTraP2 interpolated the bands from 904 irreducible k-points. The sums over the Fermi surface are at 300 K, without spin–orbit coupling. The plasma frequency is Drude's, unscreened. All electrons are taken to have one mean free path λ, which isn't calculated. Correlations that make electrons heavier are left out.", "r²SCAN puts europium's filled 4f states too high, so the real crystal may be a semiconductor, with no Fermi surface.", "These are the figures of the magnetic order that is given, and can change much with that order.", "Where Ce's 4f states lie at the Fermi level, their correlation can make the real velocity and plasma frequency far lower.", "The remaining notes are on the crystal's structure and ground state.", "r²SCAN leaves the 4f electron of trivalent Ce at the Fermi level, which can make an insulator a metal. A partly filled 4f shell has several states in r²SCAN, and a calculation can end in one that is up to 0.1 eV per atom above the lowest. r²SCAN can make the volume of a compound of divalent Eu 5% too small. It also binds trivalent Eu too weakly, by about 0.6 eV for each Eu atom beyond its usual error, in our test against measurement.", "r²SCAN can give a metal moments that are too large, or that the real one lacks, and can choose the wrong order."], "caution": "Some of these results are doubtful; see the notes after them.", "values": {"plasma_frequency_eV": 0.31, "rms_fermi_velocity_1e5_m_per_s": 0.2, "resistivity_times_mean_free_path_1e-16_ohm_m2": 118, "lowest_plasma_frequency_eV": 0.12, "highest_plasma_frequency_eV": 0.5, "resistivity_times_mean_free_path_along_best_axis_1e-16_ohm_m2": 49.3, "resistivity_times_mean_free_path_along_worst_axis_1e-16_ohm_m2": 391, "spin_polarisation_of_current_percent": 100}, "structure": {"cell": {"a": 7.315, "c": 6.425}, "sites": [["Ce", "2a", 0, 0, 0], ["Eu", "2c", 0, 0.5, 0.25], ["V", "2b", 0, 0, 0.5], ["V", "2d", 0, 0.5, 0.75], ["O", "8i", 0.1782, 0, 0.6721], ["O", "8i", 0.3178, 0, 0.0831]], "relaxed_in": "r²SCAN", "starting_structure": "a calculated one, made by putting other elements into a structure from the Materials Project or the Crystallography Open Database and relaxing it with the learned potential PET-OMat"}, "ground_state": {"method": "r²SCAN", "program": "dft", "energy_above_hull_meV_per_atom": 0, "magnetic_order": "ferromagnetic", "kind_of_order_is_decided_in_this_method": false}, "notes_on_the_results": {"notes": ["The plasma frequency is 0.12 eV in the ab plane and 0.50 along c, with a root mean square of 0.31.", "The resistivity times λ is 391 × 10⁻¹⁶ Ω m² in the ab plane and 49.3 along c, with a harmonic mean of 118.", "The mean plasma frequency is 0.31 eV for the majority spin and 0.00 eV for the minority spin, which add in squares. In these sums the two spins have 1.34 and 0.00 states per eV and atom. With one relaxation time, the current's spin polarisation is 100%, in favour of the majority spin.", "A plasma frequency under 0.2 eV may be mostly the k-mesh's noise.", "The remaining notes are on the crystal's structure and ground state.", "Its Eu has a moment of about 6 μB, which marks it as trivalent, or nearly so. The real trivalent ion has no moment in its ground state, since its orbital moment, which is left out here, cancels its spin. r²SCAN also puts its one empty majority-spin 4f level at or just above the Fermi level, which closes any real gap or makes it far too narrow.", "The magnetic order is undecided, since the lowest states are too close to rank with confidence.", "The ground state's Fermi level lies less than 0.1 eV above a gap of about 0.5 eV, with 1 electron between them for every 12 atoms, and less than 0.1 eV below a gap of about 0.7 eV, with 1 hole between them for every 12 atoms. r²SCAN puts europium's filled 4f states too high, which often closes a gap, and then makes its magnetic order unreliable. In that functional the crystal's electrons nearly fill whole bands, so the real one may well be a semiconductor."]}, "run_times": {"this_property": ["r²SCAN single point with band energies, 5 runs (12 atoms, 8×8×8 k-mesh, spin-polarised): from 57 s to 94 s (both of those: bands at 320 k-points) on 16 vCPUs, summing to 6.1 min.", "BoltzTraP2, band interpolation and Boltzmann transport, 3 runs (12 atoms, 2 bands): from 3 s (150 irreducible k-points) to 6 s (904 irreducible k-points) on 4 vCPUs (AMD EPYC), summing to 12 s.", "Together these used 99 vCPU-minutes."]}}